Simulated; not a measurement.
{"formula": "BaGeF6", "space_group": "R-3m", "property": "point defect", "of": {"defect": "Ba vacancy"}, "method": {"name": "r²SCAN supercell at one k-point, searched from several starting structures in PBEsol, corrected for its size, and set against HSE06's band edges", "program": "VASP 6.6.1, with our DFT code for the band edges and the permittivity, and pydefect 0.10.1 for the correction", "known_error": "This sort of defect wasn't checked systematically, but donors' levels deeper than 0.1 eV were 0.4 eV from measured ones on average, and anion vacancies' 0.6 eV; formation energies were 0.5 eV off for Schottky and Frenkel pairs, nearly all in halides, and a like calculation of neutral oxygen vacancies was 0.8 eV off."}, "notes": ["Charges from +2 to −2 were calculated, in a supercell of 64 atoms whose images lie 9.7 Å apart. There, at one mean-value k-point, away from Γ, VASP relaxed 20 defect structures with PBEsol, and then, with r²SCAN, the best at each charge that the defect held. A relaxation stops, often at its first step in the second functional, once it is predicted to gain under 4 meV more in the first or 8 meV in the second, and that gain is counted. One that runs out of steps may have up to 50 meV left. The size correction (after Kumagai and Oba) uses a static permittivity of 7.4 to 7.7 by axis.", "The remaining notes are on the crystal's structure and ground state.", "The gap of a halide in r²SCAN is typically 25 to 35% too narrow, by our tests."], "caution": "Some of these results are doubtful; see the notes after them.", "structure": {"cell": {"a": 7.341, "c": 7.107}, "sites": [["Ba", "3a", 0, 0, 0], ["Ge", "3b", 0, 0, 0.5], ["F", "18h", 0.1137, 0.8863, 0.6515]], "relaxed_in": "r²SCAN", "starting_structure": "a measured one from the Crystallography Open Database"}, "values": {"stable_charges": null, "transition_levels": null, "formation_energy_with_fermi_level_at_valence_band_top_eV": null, "formation_energy_with_fermi_level_in_mid_gap_eV": null}, "ground_state": {"method": "r²SCAN", "program": "our DFT code", "energy_above_hull_meV_per_atom": 0, "magnetic_order": "none"}, "notes_on_the_results": {"notes": ["The band edges are HSE06's, by our DFT code, 8.6 eV apart. Aligned by the mean electrostatic potential, HSE06's valence-band top lies 1.14 eV below r²SCAN's, and its conduction-band bottom 0.42 eV above r²SCAN's, whose gap is 7.00 eV with the supercell's settings. Unless it is said below, a deep level stays put while those edges move, so its depth changes by that edge's shift.", "The defect's levels aren't settled, since at a charge of 0 a run didn't finish or didn't settle.", "The study goes on without counting those runs of the defect, so none of the numbers below is settled. As the Fermi level rises through the gap, the defect's charge goes from 0 to −1, then −2. (0/−1) isn't settled: at a charge of 0, a state that holds its hole may be missing. (−1/−2) lies 2.73 eV above the valence-band top and 5.83 eV below the conduction-band bottom: its hole traps itself on a pair of F that were 2.63 Å apart. That comes from the closed shell's own orbital, counted from the band edge, which avoids the self-interaction that spreads such a carrier. This level moves with that edge, so HSE06's shift is no part of its depth. It isn't known whether the defect can turn positive.", "At a charge of −2, its 12 nearest F (at first 2.79 to 2.87 Å away) move about 0.1 Å outwards. At a charge of −1 the defect has the trapped hole. It is shared by two F, which close from 2.63 to 1.98 Å and hold 49% of its orbital each.", "Formation energy, not settled: −1.53 eV with the Fermi level in mid-gap (4.05 eV or less at the valence-band top and −10.10 eV at the conduction-band bottom), under the conditions of growth that favour the defect most, with a chemical potential, counted from the element at 0 K, of −12.13 eV for Ba, in equilibrium with F₂ gas at 1000 K and 1 bar and solid GeF₄ from our own calculations. Under the conditions that favour it least, it costs 6.78 eV more. Where the energy is below zero, the defect would form until it had moved the Fermi level.", "At a charge of −1 the defect can capture an electron from the conduction-band bottom, which frees 5.83 eV. Its luminescence isn't settled, since its levels aren't, so these numbers are only for information. The atoms then move, by 4.8 amu^½ Å in mass-weighted distance, and give 2.80 eV to phonons, so the emission peaks at 3.03 eV. Of that relaxation, 0.64 eV is the correction for the cell's size, mostly for the ions' polarisation beyond it. The motion and its forces are only those within the cell. By the forces that set off that motion, the phonons' mean energy is 55 meV, and so the Huang–Rhys factor is 51. That makes the band 0.92 eV wide at half its height in the cold, and 1.04 eV at 300 K. The two states' parabolas cross 0.82 eV up, which is the classical barrier to capture without light. Any error in HSE06's gap passes into these energies.", "At a charge of +2 and 0 at least one starting structure didn't settle, or rearranged the whole cell, and is left out. At a charge of 0 or above, the vacancy's holes can bond the anions around it in many ways. So further starting structures brought those anions together, or moved one towards the empty site. The most promising new structures, if any, were also relaxed in r²SCAN, and count where it finds them clearly lower. A still lower one isn't ruled out.", "These further numbers aren't settled. By r²SCAN's own states, at +1, 0 and −2, without the trapped one, (0/−2) lies 1.20 eV above the valence-band top."]}, "run_times": {"this_property": ["Our DFT code, r²SCAN single point (8 atoms, 100 k-points): 8 s on 4 vCPUs (AMD EPYC).", "Our DFT code, HSE06 single point (8 atoms, 54 k-points): 12 s on 16 vCPUs (AMD EPYC).", "Our DFT code, r²SCAN single point with band energies (8 atoms, 160 k-points, bands at 4 k-points): 9 s on 4 vCPUs (AMD EPYC).", "Our DFT code, r²SCAN DFPT Γ-point phonons, permittivity and Born charges with their ground state (8 atoms, 100 k-points, further k-points of its own for the field's response): 12 s on 16 vCPUs (AMD EPYC).", "pydefect, finite-size charge corrections, 19 runs: 1 to 4 s each on 4 vCPUs (AMD EPYC), summing to 45 s.", "Its runs, timed or not, include those on the perfect crystal, and any on an element, but not those behind its hull of competing phases."]}}